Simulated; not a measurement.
{"fragment": "Al(CH3)", "formula": "AlCH3", "face": "Rh(211)", "about": "Part of a network of reactions for the thermal atomic layer deposition of Rh on itself. The slab was cut from the crystal at rev-vdW-DF2's lattice (a = 3.811 Å), and is 8.4 Å thick, with its lowest 50% of atoms held. It has (111) terraces three atoms wide, between (100) steps. In rev-vdW-DF2's tests of this slab with Cl, CO and an adatom, a finer k-mesh than the energies' moved an energy of adsorption by up to 0.02 eV (1.3%), a wider cell (where the site was the same) by 0.006 eV (0.4%), and more held layers by 0.03 eV (1.7%), where the percentages are of those energies' mean size. The clean slab has no moment in rev-vdW-DF2, but r²SCAN+rVV10 has a magnetic state that is 2 meV an atom lower, which isn't used.", "method": "Plane-wave PAW DFT. rev-vdW-DF2 made the structures and vibrations, from starts that learned potentials proposed, and r²SCAN+rVV10, optB88-vdW and RPBE are single points on those structures. optB88-vdW is close kin to rev-vdW-DF2, so their agreement shows little, and RPBE has no dispersion, so it binds large fragments too weakly. A star marks what is adsorbed. Each fragment is alone in its cell on a clean face, where a film that grows is crowded and rough. Energies are electronic, with no zero-point energy unless they say so. The slab is Rh72, with its lowest 36 atoms held, in a cell of 1.07 nm² by 25 Å, with a dipole correction. Its k-mesh is 2×2 shifted for structures and 3×3 for energies, which are extrapolated from a Gaussian smearing of 0.2 eV. Each energy had a search for lower electronic states. rev-vdW-DF2's also tested for a magnet, and the other methods have spin only where it found one. Free molecules and solids were relaxed in rev-vdW-DF2 too, in cells and meshes of their own, and each method has one cutoff for them and the slab. Atoms count as bonded within 1.22 times the sum of their covalent radii plus 0.1 Å, and hollows of different stacking aren't told apart. Wavenumbers are with the slab held still, so by the reduced mass the stretch of a bond to one of its atoms is too low, by up to about half where that atom is much the lighter.", "search": "The learned potential PET-MAD relaxed 40 starts, which were made by docking it at random sites. It then tried 16 changes to the lowest. Another learned potential relaxed 96 more starts. DFT relaxed 3 of the proposed structures.", "known_errors": ["Against 9 binding energies of H, O and small molecules on Ru, Rh and Ir, derived from measurements, the mean absolute error was 0.33 eV (29% of the mean size) in rev-vdW-DF2, 0.49 (43%) in r²SCAN+rVV10, 0.33 (29%) in optB88-vdW and 0.29 (25%) in RPBE. In rev-vdW-DF2, all of them were too strong. RPBE's error is mostly that of NH₃ and two alkanes, which it binds too weakly or not at all. In rev-vdW-DF2, 7 differences between them of over 0.2 eV (0.61 on average) were 25% off, and 100% had the right sign. So rev-vdW-DF2 missed our pass mark (0.2 eV and 25%, with differences under 50% off and 85% right in sign). Trends between faces are barely tested. No measured case had a halogen, a precursor or a large ligand, or was on Mo or a compound.", "In all 26 whole reactions that were checked against tabulated enthalpies (of metal halides, carbonyls and RuO₄), all four methods put the way from the gaseous precursor to the film too far uphill, by a mean 1.6 to 1.9 eV a molecule (47% to 57% of the mean size). Their spread doesn't show this error, and how it's shared among the steps is unknown.", "A random 75 early fragments were searched again, about three times as hard and from another seed. In rev-vdW-DF2 that found a state over 0.1 eV lower (3% of a mean formation energy) in 6 of them, by at most 0.8 eV. The larger ones among them had had about 50 to 65 starts on PET-MAD, where later ones have 112."], "first_starts_that_became_something_else_on_PET-MAD": {"Al* + CH3*": 1, "Al(CH2)* + H*": 1}, "formation_energy_eV": {"reaction": "Al(solid) + CH4(g) → Al(CH3)* + 0.5 H2(g)", "rev-vdW-DF2": -2.0, "r²SCAN+rVV10": -2.14, "optB88-vdW": -2.07, "RPBE": -1.48, "range": "0.66 eV, 34% of their mean size (0.14 eV without RPBE)", "signs": "agree"}, "in_rev-vdW-DF2": {"bonded": "Al to 5 Rh", "bonds_to_the_slab_Å": {"Al1–Rh(s)": [2.55, 2.55, 2.64, 2.64, 2.75]}, "own_bonds_Å": {"Al1–C2": 1.97, "C2–H3": 1.1, "C2–H4": 1.1, "C2–H5": 1.1}, "bader_charge_e": 1.25, "bader_charges_e": {"Al1": 1.92, "C2": -0.7, "H3": 0.01, "H4": 0.01, "H5": 0.01}, "work_function_eV": {"clean": 5.15, "with_it": 5.09}, "d_band_centre_of_the_bonded_atoms_when_clean_eV": -1.76, "largest_move_of_a_slab_atom_Å": 0.03, "wavenumbers_cm-1": "52 75 79 162 167 218 607 622 625 1139 1387 1390 2934 3019 3019", "poses_and_their_eV_above_it_on_the_structures_mesh": [["Al to 5 Rh", 0.0], ["Al to 5 Rh; C to 1 Rh", 0.34], ["Al to 4 Rh", 0.41]], "structure_Å": "Al1 0.00 0.00 0.78; C2 0.39 0.48 2.65; H3 1.47 0.39 2.85; H4 0.08 1.52 2.85; H5 -0.15 -0.18 3.35; Rh(s) -0.98 0.97 -1.37; Rh(s) 1.15 -0.77 -1.37; Rh(s) 1.47 1.80 -0.69; Rh(s) -0.31 -2.50 0.01; Rh(s) -2.39 -0.80 0.01"}, "run_times": ["a search for a fragment's poses with the learned potential PET-MAD (77 atoms): 214 s on 16 vCPUs (AMD EPYC).", "relaxations with a learned potential, and not DFT (77 atoms): 17 s on one shared H100.", "rev-vdW-DF2 relaxation of a slab, 4 runs (72 to 77 atoms): 34 to 153 s each on 16 vCPUs (AMD EPYC).", "rev-vdW-DF2 single point on a slab, with a search for lower electronic states, 3 runs (72 to 77 atoms): 25 to 363 s each on 16 vCPUs (AMD EPYC).", "r²SCAN+rVV10 single point on a slab, with a search for lower electronic states, 2 runs (72 to 77 atoms): 122 to 209 s each on 16 vCPUs (AMD EPYC).", "optB88-vdW single point on a slab, with a search for lower electronic states, 2 runs (72 to 77 atoms): 38 to 66 s each on 16 vCPUs (AMD EPYC).", "RPBE single point on a slab, with a search for lower electronic states, 2 runs (72 to 77 atoms): 29 to 76 s each on 16 vCPUs (AMD EPYC, Intel Xeon).", "rev-vdW-DF2 force constants of an adsorbate by finite differences in the DFT code (77 atoms): 500 s on 16 vCPUs (AMD EPYC)."]}